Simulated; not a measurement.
{"formula": "Bi2Te3", "space_group": "R-3m", "property": "point defect", "of": {"defect": "Te vacancy", "site": ["Te", "6c", 0, 0, 0.2141]}, "method": {"name": "r²SCAN+rVV10 supercell at one k-point, searched from several starting structures in PBEsol, corrected for its size, and set against HSE06's band edges, with the energies of the states that are stable or nearly so from a larger supercell of 95 atoms", "program": "VASP 6.6.1, with our DFT code for the band edges and the permittivity, and pydefect 0.10.1 for the correction", "known_error": "Seven anion vacancies' levels were 0.6 eV from measured ones on average; formation energies were 0.5 eV off for Schottky and Frenkel pairs, nearly all in halides, and a like calculation of neutral oxygen vacancies was 0.8 eV off; those tests had no larger supercell."}, "notes": ["An element's sites are numbered in the order in which the structure lists them.", "The remaining notes are on the crystal's structure and ground state.", "The ground state's two gaps alone don't show whether spin–orbit coupling has inverted the bands.", "Without spin–orbit coupling, the gap in r²SCAN+rVV10 of a compound of Pb, Bi or Po can be far wider than the real one, as it is in PbTe and Bi₂Te₃.", "With spin–orbit coupling a gap in r²SCAN+rVV10 is usually too narrow, unless the bands are inverted, so it needn't be nearer the real one than the gap without."], "caution": "Some of these results are doubtful; see the notes after them.", "structure": {"cell": {"a": 4.393, "c": 31.468}, "sites": [["Bi", "6c", 0, 0, 0.3982], ["Te", "3a", 0, 0, 0], ["Te", "6c", 0, 0, 0.2141]], "relaxed_in": "r²SCAN+rVV10", "starting_structure": "a measured one from the Crystallography Open Database"}, "values": {"host_band_gap_eV": 0.85, "stable_charges": [2, 0], "further_charges_may_be_stable": true, "transition_levels": [{"charges": "+2/0", "above_valence_band_eV": 0.45, "below_conduction_band_eV": 0.4}], "formation_energy_with_fermi_level_at_valence_band_top_eV": {"+2": 0.31, "+1": 0.85, "0": 1.21}, "formation_energy_with_fermi_level_in_mid_gap_eV": 1.17, "growth_for_these_energies": {"favours_the_defect": "most", "chemical_potentials_from_elements_at_0_K_eV": {"Te": -0.43}, "in_equilibrium_with": ["solid Bi₄Te₃ from the Materials Project"]}, "opposite_growth": {"chemical_potentials_from_elements_at_0_K_eV": {"Te": 0.0}, "in_equilibrium_with": ["elemental Te"], "adds_to_formation_energy_eV": 0.43}, "capture_of_a_carrier": {"charge_before": 1, "captures": "electron", "zero_phonon_line_eV": 0.5, "relaxation_energy_eV": 0.29, "mean_phonon_energy_meV": 8, "huang_rhys_factor": 37.8, "classical_barrier_to_nonradiative_capture_eV": 0.04, "emission_peak_if_radiative_eV": null, "emission_width_at_300_K_eV": null}}, "ground_state": {"method": "r²SCAN+rVV10", "program": "our DFT code", "energy_above_hull_meV_per_atom": 0, "magnetic_order": "none"}, "notes_on_the_results": {"notes": ["Charges from +2 to 0 were calculated, in a supercell of 50 atoms whose images lie 11.6 Å apart. There, at one mean-value k-point, away from Γ, VASP relaxed 14 defect structures with PBEsol, and then, with r²SCAN+rVV10, the best at each charge that the defect held. A relaxation stops, often at its first step in the second functional, once it is predicted to gain under 4 meV more in the first or 8 meV in the second, and that gain is counted. One that runs out of steps may have up to 50 meV left. The size correction (after Kumagai and Oba) uses a static permittivity of 23 to 101 by axis. Each of two sites of Te had its own search through the charges. The numbers here are for the site Te2, on which the defect costs least in r²SCAN+rVV10, to within 0.1 eV, in mid-gap.", "Aligned by the mean electrostatic potential, HSE06's valence-band top lies 0.15 eV below r²SCAN+rVV10's, and its conduction-band bottom 0.02 eV above r²SCAN+rVV10's, whose gap is 0.68 eV with the supercell's settings. These values leave out spin–orbit coupling, which narrows the ground state's gap by 0.63 eV. Unless it is said below, a deep level stays put while those edges move, so its depth changes by that edge's shift.", "With r²SCAN+rVV10, VASP also relaxed the states that are stable or nearly so in a larger supercell, of 95 atoms whose images lie 15.2 Å apart, and corrected them likewise. That changed their energies by +0.05 eV at +2, −0.06 eV at +1 and −0.12 eV at 0. The results include those changes, while the structures, the relaxation that follows a capture and any other state's energy are the first cell's. Counting from the valence-band top, the first cell alone gave (+2/0) at 0.53 eV.", "The level (+2/0) takes more than one electron at once, but there the charge +1 lies 0.09 eV higher, so near that a negative U isn't shown.", "At a charge of +2, its 3 nearest Bi (at first 3.06 Å away) move about 0.3 Å outwards. At a charge of 0, its 3 nearest Bi (at first 3.06 Å away) move by up to 0.3 Å inwards.", "At a charge of +1 the defect can capture an electron from the conduction-band bottom, which frees 0.50 eV. The atoms then move, by 8.4 amu^½ Å in mass-weighted distance, and give 0.29 eV to phonons, so the emission peaks at 0.21 eV. Of that relaxation, 0.03 eV is the correction for the cell's size, mostly for the ions' polarisation beyond it. The motion and its forces are only those within the cell. By the forces that set off that motion, the phonons' mean energy is 8 meV, and so the Huang–Rhys factor is 38. That makes the band 0.11 eV wide at half its height in the cold, and 0.29 eV at 300 K. The two states' parabolas cross 0.04 eV up, which is the classical barrier to capture without light. Any error in HSE06's gap passes into these energies. This capture is at the level (+1/0), 0.36 eV above the valence-band top and 0.50 eV below the conduction-band bottom. That isn't among the levels above, since the state at a charge of +1 misses being stable by 0.09 eV where it comes nearest. In that state, with one unpaired electron and 41% of the atoms' spin on three Bi, its 3 nearest Bi (at first 3.06 Å away) move about 0.1 Å outwards. Stiff modes rule the phonons' mean energy, so the Huang–Rhys factor is a lower bound. By these energies so much of what the capture frees goes to phonons that it would hardly give light, so its peak and width are only for information. In our tests in GaN, this method's emission peaks were 0.15 to 0.9 eV too low.", "No run was made at a negative charge, since the search stops where PBEsol shows no level of the defect's own for more electrons, so such a state isn't ruled out. Not every starting structure settled in the search for a distortion that traps an electron at a charge of +2, so a lower state at a charge of +1 may have been missed.", "The levels on the other site are only for information, and are from r²SCAN+rVV10's energies in the first supercell, counted from HSE06's valence-band top. On Te1 it costs 0.22 eV more in mid-gap, and has (+2/0) at 0.59 eV.", "With the Fermi level at the conduction-band bottom, Bi on Te's site and a distant vacancy of Bi together cost 1.2 eV less, so there this vacancy may turn into such a pair. A separate search, for the crystal's doping limits, found this defect lower in the first supercell, with a formation energy at the valence-band top of 2.77 eV at a charge of −2, though perhaps on another site. So a stable charge or a level may be missing or wrong here.", "The remaining notes are on the crystal's structure and ground state.", "Learned potentials relaxed some other structures of this formula and put them higher, and DFT didn't calculate them, so one may still be lower."]}, "run_times": {"this_property": ["Our DFT code, r²SCAN single point, 2 runs (5 atoms): 4 s (64 k-points) and 5 s (338 k-points) on 4 vCPUs (AMD EPYC).", "Our DFT code, r²SCAN single point with band energies, 3 runs (5 atoms): from 5 s (144 k-points, bands at 23 k-points) to 10 s (144 k-points, bands at 94 k-points) on 4 vCPUs (AMD EPYC), summing to 21 s.", "Our DFT code, HSE06 single point with band energies (5 atoms, 100 k-points, bands at 6 k-points): 66 s on 16 vCPUs (AMD EPYC).", "Our DFT code, r²SCAN DFPT Γ-point phonons, permittivity and Born charges with their ground state (5 atoms, 338 k-points, 3,136-point k-mesh for the density and further k-points of its own for the field's response): 84 s on 16 vCPUs (AMD EPYC).", "pydefect, finite-size charge corrections, 15 runs: 2 to 3 s each on 4 vCPUs, summing to 35 s.", "Its runs, timed or not, include those on the perfect crystal, and any on an element, but not those behind its hull of competing phases."]}}